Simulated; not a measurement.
{"formula": "CaNi4Zn", "space_group": "P-6m2", "property": "magnetic ordering temperature, exchange couplings and magnons", "method": {"name": "r²SCAN linear response, with a classical Monte Carlo", "program": "The DFT code and UppASD 6.0.2"}, "notes": ["The spins are turned slightly, with all the electrons free to relax, and the energy is mapped on E = −Σ J e·e over pairs of unit vectors, so a positive J favours parallel spins.", "The Curie–Weiss temperature is much rougher than an ordering temperature, and can have the wrong sign where couplings compete.", "A coupling's neighbours are the number of such pairs that an atom of its first site has, on average.", "An element's sites are numbered as they come in the structure."], "caution": "Some of these results are doubtful; see the notes after them.", "structure": {"cell": {"a": 4.966, "c": 3.898}, "sites": [["Ca", "1a", 0, 0, 0], ["Ni", "1c", "1/3", "2/3", 0], ["Ni", "3k", 0.498, 0.502, 0.5], ["Zn", "1e", "2/3", "1/3", 0]], "relaxed_in": "r²SCAN", "starting_structure": "a calculated one, made by putting other elements into a structure from the Materials Project or the Crystallography Open Database and relaxing it with the learned potential PET-OMat"}, "values": {"curie_temperature_K": 134, "mean_field_temperature_K": 179, "curie_weiss_temperature_K": 179, "model_keeps_the_order": true, "magnon_bandwidth_meV": 508, "spin_wave_stiffness_meV_Å2": 400, "exchange_stiffness_pJ_per_m": 2.3, "mean_spins_with_what_they_induce_μB": {"Ni1": 0.35, "Ni2": 0.28}, "chief_couplings": [{"pair": "Ni1–Ni2", "distance_Å": 2.41, "neighbours": 6, "J_meV": 7.71}, {"pair": "Ni1–Ni2", "distance_Å": 4.28, "neighbours": 12, "J_meV": 0.98}, {"pair": "Ni2–Ni2", "distance_Å": 2.45, "neighbours": 2, "J_meV": 2.8}, {"pair": "Ni2–Ni2", "distance_Å": 2.51, "neighbours": 2, "J_meV": 5.83}, {"pair": "Ni2–Ni2", "distance_Å": 3.9, "neighbours": 2, "J_meV": -0.25}, {"pair": "Ni2–Ni2", "distance_Å": 4.3, "neighbours": 4, "J_meV": 0.81}, {"pair": "Ni2–Ni2", "distance_Å": 4.97, "neighbours": 4, "J_meV": -1.07}, {"pair": "Ni2–Ni2", "distance_Å": 4.97, "neighbours": 2, "J_meV": 0.02}, {"pair": "Ni2–Ni2", "distance_Å": 7.48, "neighbours": 2, "J_meV": -0.56}, {"pair": "Ni1–Ni1", "distance_Å": 3.9, "neighbours": 2, "J_meV": -2.42}]}, "ground_state": {"method": "r²SCAN", "program": "dft", "energy_above_hull_meV_per_atom": 0, "magnetic_order": "ferromagnetic"}, "notes_on_the_results": {"notes": ["In this calculation it is a metal.", "All of one atom's couplings add up to: Ni1 +59.6, Ni2 +40.4 meV. The model fades them out between 12 and 24 Å, and each sum is of the faded ones, though the chief couplings are given whole.", "In the model this order is stable against every small turn, so no spiral, canting or other order lies lower.", "Moments this small change their size as they turn, which the model leaves out, so the temperatures may be wrong by a factor of two or more.", "The magnons are from linear spin-wave theory without anisotropy. Their stiffness is the geometric mean of three principal values that run from 260 to 490 meV Å². The higher magnons would be broadened by the electrons' spin flips. The model holds these small moments at a fixed size, so its magnons may be far off.", "The response is on a k-mesh of 1,300 points, with a smearing of 0.1 eV.", "A metal's distant couplings converge slowly. In our test on 142 metals of up to 16 atoms, by the force theorem, a k-mesh 1.5 times as fine, with the couplings faded out by 36 Å, changed the mean-field temperature by a median 1%. It changed those stiffnesses and magnon speeds that we would give as values by a median 3%, and one in ten by over 14%, and it reversed the order's stability against small turns in 9 of the metals.", "The remaining notes are on the crystal's structure and ground state.", "DFT often gives a metal weak moments that the real one lacks, so this one's may not be real."]}, "run_times": {"this_property": ["r²SCAN single point (6 atoms, 252 k-points, spin-polarised, light settings): 10 s on 4 vCPUs (AMD EPYC).", "r²SCAN single point with exchange couplings (6 atoms, 1,300 k-points, spin-polarised): 8.0 min on 8 vCPUs (Intel Xeon).", "UppASD, classical Heisenberg Monte Carlo temperature scan with the model's ground state and spin waves (4 spins and 5,586 couplings per cell, supercells of some thousands of spins): 7.7 min on 4 vCPUs (AMD EPYC).", "Together these used 96 vCPU-minutes."]}}